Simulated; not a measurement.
{"formula": "SrCaZnF6", "space_group": "P-31c", "property": "dielectric response", "method": {"name": "r²SCAN perturbation theory, at 0 K", "program": "dft", "known_error": "In our tests against measurements, in r²SCAN, electronic permittivities of main-group and closed-shell compounds were typically 4% too high (65 crystals), and static ones under 20 were 4% off (85, mostly measured at room temperature)."}, "notes": ["The indices and the reflectance, at normal incidence, hold well below the gap and above the vibrations, and the polarisability is by Clausius and Mossotti's relation. A single permittivity is a mean over directions, and the single index and the reflectance follow from the mean electronic permittivity. The principal indices are listed lowest first, and the birefringence is their spread.", "Tensors have x along a and y in the plane of a and b, and a Born tensor is that of the atom at its site's listed position, with a row for each direction of the field.", "The listed frequencies are harmonic, at Γ and transverse, with each degenerate set given once. Stability away from Γ wasn't calculated.", "The remaining notes are on the crystal's structure and ground state.", "The gap of a halide in r²SCAN is typically 25 to 35% too narrow, by our tests."], "values": {"static_permittivity": 8.38, "electronic_permittivity": 2.1, "ionic_permittivity": 6.28, "refractive_index": 1.45, "principal_refractive_indices": [1.43, 1.457, 1.457], "birefringence": 0.027, "reflectance_below_the_gap": 0.033, "electronic_polarisability_Å3_per_formula_unit": 8.89, "static_permittivity_tensor": [[6.5, 0, 0], [0, 6.5, 0], [0, 0, 12.1]], "electronic_permittivity_tensor": [[2.12, 0, 0], [0, 2.12, 0], [0, 0, 2.05]], "born_charges_e": [{"site": "Sr", "mean": 2.45, "tensor": [[2.39, -0.02, 0], [0.02, 2.39, 0], [0, 0, 2.56]]}, {"site": "Ca", "mean": 2.28, "tensor": [[2.45, 0, 0], [0, 2.45, 0], [0, 0, 1.95]]}, {"site": "Zn", "mean": 2.16, "tensor": [[2.26, 0, 0], [0, 2.26, 0], [0, 0, 1.98]]}, {"site": "F", "mean": -1.15, "tensor": [[-1.17, -0.07, 0.13], [-0.06, -1.19, -0.33], [0.13, -0.34, -1.08]]}], "infrared_active_frequencies_cm-1": [61, 88, 120, 136, 149, 183, 215, 234, 258, 302, 325, 325, 337, 380], "permittivity_that_each_adds": [2.66, 0.17, 0.05, 0.13, 1.09, 0.23, 0.01, 0.03, 0.02, 0.04, 1.27, 0.15, 0.42, 0.02], "other_optical_frequencies_cm-1": [88, 88, 109, 122, 155, 188, 192, 205, 213, 240, 258, 302, 325, 332, 359, 368, 383, 432, 438, 453], "highest_polar_longitudinal_frequency_cm-1": 471}, "structure": {"cell": {"a": 5.608, "c": 10.222}, "sites": [["Sr", "2b", 0, 0, 0], ["Ca", "2c", "1/3", "2/3", 0.25], ["Zn", "2d", "2/3", "1/3", 0.25], ["F", "12i", 0.028, 0.3667, 0.6395]], "relaxed_in": "r²SCAN", "starting_structure": "a calculated one from the Alexandria database"}, "ground_state": {"method": "r²SCAN", "program": "dft", "energy_above_hull_meV_per_atom": 72, "magnetic_order": "none"}, "notes_on_the_results": {"notes": ["Of the 6.28 that the ions add to the mean permittivity, 2.66 comes from the vibration at 61 cm⁻¹ (kinetic energy 63% F and 23% Sr), 1.27 from that at 325 cm⁻¹ (65% F and 26% Ca) and 1.09 from that at 149 cm⁻¹ (54% Sr and 41% F). The polar vibrations' mean frequency, weighted by what each adds and taken over inverse squares, is 87 cm⁻¹.", "The lowest optical vibration's kinetic energy is 63% F and 23% Sr, and the highest one's 67% F, 20% Ca and 12% Zn.", "The structure's symmetry forbids piezoelectricity."]}, "run_times": {"this_property": ["r²SCAN DFPT Γ-point phonons, permittivity and Born charges with their ground state (18 atoms, 48 k-points, further k-points of its own for the field's response): 30 s on 16 vCPUs (AMD EPYC)."]}}